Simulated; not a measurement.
{"subject": "A step of wet etching: the Zr–O bond of Zr(OH)₃–OZr(OH)₃, attacked in water by H₃PO₄, with 4 further water molecules", "context": "The cluster is a free molecule that stands for one site of ZrO₂, with no lattice to hold it. A metal starts with at most four neighbours here, fewer than it has in many solids, and so may react far more easily than its film. Its levels include its uptake of water, which is taken to be fast, so they aren't like for like with a nonmetal's. It can take up only the case's own few waters, which it shares with any second metal, so it may still have too few. The etchant is met in hot phosphoric acid. Clusters and etchants are crossed systematically, so this needn't be a workable etch, and one step's rate isn't a film's etch rate.", "cluster_smiles": "[OH][Zr]([OH])([OH])[O:2][Zr:1]([OH])([OH])[OH]", "etchant_smiles": "[OH:3]P(O)(O)=O", "numbered_atoms": "1 is the centre, 2 leaves it, and 3 or an atom like it attacks. Protons on N, O, S and halogens are free to move, so the names are of the starting forms.", "total_charge": 0, "method": {"search": "A learned potential (OrbMol-v2), with a correction for the solvent that we fitted to DFT, searched at random for the complexes, intermediates and saddles, with protons passing directly or by way of the other molecules. It kept only paths on which the named etchant breaks the named bond, though a water may bind the centre too, and which leave the cluster's other bonds whole. So an attack by another of the molecules, on another bond or on a capping group may be faster. It also left out structures with a further bridge to a metal, which can be much lower. Most of that search ran on a quicker network that we taught to copy the potential, which then refined the lowest. A second search tried more of the waters on each metal, and other ways of sharing them and their protons, at the minima and saddles of the likelier paths, and a third did so again at those that then seemed to decide the barrier. DFT converged those that seemed clearly lower, and ωB97M-V chose among them. B3LYP-D4 binds each of a metal's ligands about 10 kJ/mol more weakly than ωB97M-V. That, and its liking for H₃O⁺, were then allowed for in choosing those forms, the paths and the side wells. All structures are closed shells, so no path by way of radicals, or of the solid's own electrons and holes, was searched.", "structures_and_vibrations": "B3LYP-D4 in PySCF, in a C-PCM continuum of water with SMD's radii (but at least 2 Å for metals), then converged the lowest candidates, followed each saddle downhill to both its ends by relaxations in short steps, and gave the vibrations, by differences of its forces. Its basis is def2-SVP on H to F, and def2-TZVP on heavier atoms without the main groups' f functions, with diffuse functions on N, chalcogens and halogens. Every structure, vibration and energy here is from DFT or beyond. ", "energies": "Final energies are single points by PySCF, in the def2-TZVPD basis with density fitting, in SMD's continuum of water at 25 °C, with SMD18's radii for Br and I and at least 2 Å for each metal. Elements past Kr have def2's scalar-relativistic core potentials, and there is no other relativity, no spin–orbit coupling and no counterpoise correction. The second continuum is C-PCM, with 1.2 times the van der Waals radii (1.32 Å for H, and at least 2.4 Å for metals) and no surface tensions. The values in a vacuum are on the same structures. There most ions with two or more negative charges don't bind their last electrons, which only the basis holds in. CCSD(T) is a composite estimate of its basis limit in a vacuum, with ωB97M-V's solvation energy added: Hartree–Fock in quadruple zeta, MP2's correlation extrapolated from triple and quadruple zeta (both by PySCF), and Psi4's DLPNO-CCSD(T) less its local MP2 in triple zeta, with its normal cut-offs, but for a tight one on pairs and looser ones on triples. The bases are jun-cc-pV(n+d)Z for H, B to F and Al to Cl, cc-pwCVnZ for the d block, and aug-cc-pwCVnZ less its highest diffuse shell for the heavier p block, with core potentials from Cu on. The d block's outer cores and the heavier p block's d shells are correlated, and other cores are frozen. On 14 small reactions of ours, the local approximation was 0.014 eV (0.6% of their mean size) from canonical CCSD(T) on average, and at most 0.04 eV (3%), and bound every complex a little too weakly.", "charges_and_bond_orders": "Charges, Wiberg's bond orders (both in intrinsic atomic orbitals) and frontier levels are ωB97M-V's in SMD. Atoms are numbered by their lines in that point's own structure, and angles are in degrees.", "free_energies": "A free energy adds to each method's energy the zero-point and thermal terms of a rigid rotor and harmonic oscillator, with Grimme's free-rotor entropy for soft modes, at 1 mol/L. Each state is the lowest arrangement that was found for it, with no symmetry number or entropy of conformers, so values are for one bond. Changes of conformer and of hydrogen bonds, the moves of protons away from an intermediate's centre or within the reactants' and products' complexes, and a metal's uptake of water are all taken to be fast.", "barriers_and_rates": "The barrier is the largest rise in free energy along the path, from the separate reactants, their complex, or any intermediate that is reached before that rise's top. B3LYP-D4, with estimated thermal terms, judges which minima off the path are so reached. But where such a minimum seemed deep enough to raise the barrier, and its way in lay within about 30 kJ/mol of that top, ωB97M-V at 25 °C settles it for all methods. Every method's barrier is along the path that is lowest by ωB97M-V, which needn't be its own lowest. Rates are Eyring's, with no tunnelling or recrossing. The continuum is that of pure water at 25 °C at every temperature, which is a rough stand-in for a hot or concentrated bath, and its own entropy is counted in the energy. Bringing molecules together costs a gas's entropy here, so a barrier from the separate reactants probably grows too fast with temperature, by roughly 15 kJ/mol in 100 K, and these rates give no reliable activation energy."}, "known_errors": "These calculations missed their check against measurements, in every method. On 31 measured rates of molecules in water, ωB97M-V's barriers are 13 kJ/mol (17%) off on average, which is over a hundredfold in rate. It orders 49 of 53 clearly different pairs of molecules' rates rightly, but its differences are about as far off as the measured ones are large. Against 19 etch rates of Si, Ge and their compounds, each taken as one site's barrier, it's 27 kJ/mol (30%) off, and orders only 16 of 21 clear pairs rightly, so it doesn't predict selectivities. Its 22 activation energies are 30 kJ/mol (51%) too low on average. No molecule tested an oxidation, fluoride's attack on Si, or any bond of Si or Ge but Si–O, and nothing tested HfO₂, ZrO₂, a low-k film or any III–V compound but AlN. For metals, ωB97M-V's barriers are 15 kJ/mol (29%) too low on average for eight exchanges on dissolved Al and Ga. Against nine etch rates of metals' oxides they are 44 (54%) too low, and order only 8 of 14 clear pairs rightly. In our own tests, three new searches in place of the one, with an earlier and less thorough way of following them up, moved 102 barriers by 4 kJ/mol (6%) on average, 13 of them by over 10, and by at most 26. Converging and vibrating the structures again in a triple-zeta basis on every atom moved 21 smaller cases' barriers by 1.2 kJ/mol (1.4%) on average, and by at most 4. The forces leave out the grid's response. Adding it, on a finer grid, moved 34 structures' free energies by 0.3 kJ/mol on average (0.4% of a typical barrier), and by at most 3.", "separate_reactants": {"about": "The zero of every level is the cluster alone at 1 mol/L, and the etchant together with its waters at 1 mol/L, each in the continuum. Its metal has taken up no more water there, so the other levels include any that it then binds.", "cluster": {"centre": "Zr6", "centre's_charge": 1.84, "centre's_neighbours": [{"atoms": "Zr6–O5", "group": "O(Zr), which leaves", "length_ang": 1.965, "bond_order": 0.93, "charge": -0.84, "hydrogen_bonds_accepted": 0}, {"atoms": "Zr6–O7", "group": "OH", "length_ang": 2.01, "bond_order": 0.8, "charge": -0.86, "hydrogen_bonds_accepted": 1, "angle_from_the_leaving_atom": 103}, {"atoms": "Zr6–O8", "group": "OH", "length_ang": 1.994, "bond_order": 0.86, "charge": -0.87, "hydrogen_bonds_accepted": 0, "angle_from_the_leaving_atom": 111}, {"atoms": "Zr6–O9", "group": "OH", "length_ang": 1.986, "bond_order": 0.89, "charge": -0.86, "hydrogen_bonds_accepted": 0, "angle_from_the_leaving_atom": 114}], "highest_filled_eV": -10.892, "lowest_empty_eV": 0.507}, "etchant_with_its_waters": {"molecules": "H₃PO₄ + 4 H₂O", "highest_filled_eV": -11.133}}, "mechanism": "binding first: the metal takes a new group, beside its waters or in place of one, and the bond breaks afterwards", "lowest_path_found": [{"point": "the reactants' complex", "molecules": "Zr₂H₁₅O₁₁⁺ + H₂PO₄⁻", "free_energy_at_25_C_kJ_per_mol": {"ωB97M-V": -123.5, "PBE0-D3(BJ)": -97.5, "r²SCAN-D4": -116.3, "LC-ωPBE-D3(BJ)": -123.5, "ωB97M-V in C-PCM": -163.9}, "energy_without_thermal_terms_by_ωB97M-V_kJ_per_mol": -202.3, "centre": "Zr6", "centre's_charge": 1.73, "centre's_neighbours": [{"atoms": "Zr6–O5", "group": "OH(Zr), which leaves", "length_ang": 2.162, "bond_order": 0.46, "charge": -0.81, "hydrogen_bonds_accepted": 0}, {"atoms": "Zr6–O7", "group": "OH", "length_ang": 2.0, "bond_order": 0.87, "charge": -0.85, "hydrogen_bonds_accepted": 0, "angle_from_the_leaving_atom": 90}, {"atoms": "Zr6–O8", "group": "OH", "length_ang": 1.986, "bond_order": 0.92, "charge": -0.83, "hydrogen_bonds_accepted": 0, "angle_from_the_leaving_atom": 163}, {"atoms": "Zr6–O9", "group": "OH", "length_ang": 2.052, "bond_order": 0.71, "charge": -0.84, "hydrogen_bonds_accepted": 1, "angle_from_the_leaving_atom": 90}, {"atoms": "Zr6–O15", "group": "OH₂", "length_ang": 2.304, "bond_order": 0.31, "charge": -0.73, "hydrogen_bonds_accepted": 0, "angle_from_the_leaving_atom": 82}, {"atoms": "Zr6–O18", "group": "OH₂", "length_ang": 2.29, "bond_order": 0.33, "charge": -0.73, "hydrogen_bonds_accepted": 0, "angle_from_the_leaving_atom": 79}]}, {"point": "saddle 1", "what": "Between the two ends of its descents, Zr6–O12 forms.", "unstable_mode_per_cm": "81i", "that_mode_mostly_changes": ["Zr6–O12"], "free_energy_at_25_C_kJ_per_mol": {"ωB97M-V": -92.3, "PBE0-D3(BJ)": -63.7, "r²SCAN-D4": -87.1, "LC-ωPBE-D3(BJ)": -91.6, "ωB97M-V in C-PCM": -130.6}, "energy_without_thermal_terms_by_ωB97M-V_kJ_per_mol": -177.5, "centre": "Zr6", "centre's_charge": 1.75, "centre's_neighbours": [{"atoms": "Zr6–O5", "group": "OH(Zr), which leaves", "length_ang": 2.191, "bond_order": 0.45, "charge": -0.82, "hydrogen_bonds_accepted": 0}, {"atoms": "Zr6–O7", "group": "OH", "length_ang": 2.005, "bond_order": 0.88, "charge": -0.84, "hydrogen_bonds_accepted": 0, "angle_from_the_leaving_atom": 152}, {"atoms": "Zr6–O8", "group": "OH", "length_ang": 2.0, "bond_order": 0.87, "charge": -0.85, "hydrogen_bonds_accepted": 0, "angle_from_the_leaving_atom": 91}, {"atoms": "Zr6–O9", "group": "OH", "length_ang": 2.129, "bond_order": 0.53, "charge": -0.82, "hydrogen_bonds_accepted": 2, "angle_from_the_leaving_atom": 81}, {"atoms": "Zr6–O12", "group": "O(P)", "length_ang": 2.95, "bond_order": 0.1, "charge": -1.05, "hydrogen_bonds_accepted": 1, "angle_from_the_leaving_atom": 70}, {"atoms": "Zr6–O15", "group": "OH₂", "length_ang": 2.321, "bond_order": 0.31, "charge": -0.72, "hydrogen_bonds_accepted": 0, "angle_from_the_leaving_atom": 126}, {"atoms": "Zr6–O18", "group": "OH₂", "length_ang": 2.215, "bond_order": 0.43, "charge": -0.69, "hydrogen_bonds_accepted": 0, "angle_from_the_leaving_atom": 75}]}, {"point": "intermediate 1", "what": "an intermediate with the bond whole, and a new group other than water on the metal", "molecules": "Zr₂H₁₅PO₁₄ + H₂O", "free_energy_at_25_C_kJ_per_mol": {"ωB97M-V": -134.9, "PBE0-D3(BJ)": -105.3, "r²SCAN-D4": -125.1, "LC-ωPBE-D3(BJ)": -132.0, "ωB97M-V in C-PCM": -170.5}, "energy_without_thermal_terms_by_ωB97M-V_kJ_per_mol": -229.8, "centre": "Zr6", "centre's_charge": 1.76, "centre's_neighbours": [{"atoms": "Zr6–O5", "group": "OH(Zr), which leaves", "length_ang": 2.171, "bond_order": 0.48, "charge": -0.83, "hydrogen_bonds_accepted": 0}, {"atoms": "Zr6–O7", "group": "OH", "length_ang": 2.028, "bond_order": 0.78, "charge": -0.83, "hydrogen_bonds_accepted": 1, "angle_from_the_leaving_atom": 100}, {"atoms": "Zr6–O8", "group": "OH", "length_ang": 1.981, "bond_order": 0.94, "charge": -0.81, "hydrogen_bonds_accepted": 0, "angle_from_the_leaving_atom": 156}, {"atoms": "Zr6–O9", "group": "OH₂", "length_ang": 2.339, "bond_order": 0.3, "charge": -0.72, "hydrogen_bonds_accepted": 0, "angle_from_the_leaving_atom": 77}, {"atoms": "Zr6–O14", "group": "O(P)", "length_ang": 2.061, "bond_order": 0.68, "charge": -0.94, "hydrogen_bonds_accepted": 0, "angle_from_the_leaving_atom": 87}, {"atoms": "Zr6–O16", "group": "OH₂", "length_ang": 2.277, "bond_order": 0.35, "charge": -0.72, "hydrogen_bonds_accepted": 0, "angle_from_the_leaving_atom": 76}]}, {"point": "saddle 2", "what": "Between the two ends of its descents, H19 moves from O14 to O5.", "unstable_mode_per_cm": "774i", "that_mode_mostly_changes": ["O5–H19", "O14–H19"], "free_energy_at_25_C_kJ_per_mol": {"ωB97M-V": -108.8, "PBE0-D3(BJ)": -88.7, "r²SCAN-D4": -109.8, "LC-ωPBE-D3(BJ)": -113.4, "ωB97M-V in C-PCM": -130.0}, "energy_without_thermal_terms_by_ωB97M-V_kJ_per_mol": -190.2, "note": "By ωB97M-V, with the thermal terms, it lies under a neighbouring minimum, and so is no barrier from that side.", "centre": "Zr6", "centre's_charge": 1.75, "centre's_neighbours": [{"atoms": "Zr6–O5", "group": "OH₂(Zr), which leaves", "length_ang": 2.32, "bond_order": 0.3, "charge": -0.76, "hydrogen_bonds_accepted": 0}, {"atoms": "Zr6–O7", "group": "OH", "length_ang": 1.954, "bond_order": 1.01, "charge": -0.79, "hydrogen_bonds_accepted": 0, "angle_from_the_leaving_atom": 173}, {"atoms": "Zr6–O8", "group": "OH", "length_ang": 1.986, "bond_order": 0.91, "charge": -0.83, "hydrogen_bonds_accepted": 0, "angle_from_the_leaving_atom": 87}, {"atoms": "Zr6–O9", "group": "OH₂", "length_ang": 2.272, "bond_order": 0.33, "charge": -0.73, "hydrogen_bonds_accepted": 0, "angle_from_the_leaving_atom": 84}, {"atoms": "Zr6–O12", "group": "O(P)", "length_ang": 2.069, "bond_order": 0.65, "charge": -0.95, "hydrogen_bonds_accepted": 0, "angle_from_the_leaving_atom": 81}, {"atoms": "Zr6–O18", "group": "OH₂", "length_ang": 2.242, "bond_order": 0.37, "charge": -0.72, "hydrogen_bonds_accepted": 0, "angle_from_the_leaving_atom": 79}], "other_changing_bonds": [{"atoms": "O5–H19", "length_ang": 1.205, "bond_order": 0.41}, {"atoms": "O14–H19", "length_ang": 1.216, "bond_order": 0.41}]}, {"point": "intermediate 2", "what": "an intermediate with the bond whole, and a new group other than water on the metal", "molecules": "Zr₂H₁₅PO₁₄ + H₂O", "free_energy_at_25_C_kJ_per_mol": {"ωB97M-V": -102.6, "PBE0-D3(BJ)": -82.6, "r²SCAN-D4": -101.4, "LC-ωPBE-D3(BJ)": -106.2, "ωB97M-V in C-PCM": -113.6}, "energy_without_thermal_terms_by_ωB97M-V_kJ_per_mol": -194.3, "centre": "Zr6", "centre's_charge": 1.76, "centre's_neighbours": [{"atoms": "Zr6–O5", "group": "OH₂(Zr), which leaves", "length_ang": 2.379, "bond_order": 0.25, "charge": -0.71, "hydrogen_bonds_accepted": 0}, {"atoms": "Zr6–O7", "group": "OH", "length_ang": 1.968, "bond_order": 0.97, "charge": -0.8, "hydrogen_bonds_accepted": 0, "angle_from_the_leaving_atom": 174}, {"atoms": "Zr6–O8", "group": "OH", "length_ang": 1.979, "bond_order": 0.93, "charge": -0.82, "hydrogen_bonds_accepted": 0, "angle_from_the_leaving_atom": 86}, {"atoms": "Zr6–O9", "group": "OH₂", "length_ang": 2.265, "bond_order": 0.34, "charge": -0.73, "hydrogen_bonds_accepted": 0, "angle_from_the_leaving_atom": 84}, {"atoms": "Zr6–O12", "group": "O(P)", "length_ang": 2.044, "bond_order": 0.7, "charge": -0.94, "hydrogen_bonds_accepted": 0, "angle_from_the_leaving_atom": 79}, {"atoms": "Zr6–O18", "group": "OH₂", "length_ang": 2.239, "bond_order": 0.38, "charge": -0.72, "hydrogen_bonds_accepted": 0, "angle_from_the_leaving_atom": 76}]}, {"point": "saddle 3", "what": "Between the two ends of its descents, Zr6–O5 breaks.", "unstable_mode_per_cm": "63i", "that_mode_mostly_changes": ["O5–Zr6"], "free_energy_at_25_C_kJ_per_mol": {"ωB97M-V": -80.6, "PBE0-D3(BJ)": -57.7, "r²SCAN-D4": -75.6, "LC-ωPBE-D3(BJ)": -81.3, "ωB97M-V in C-PCM": -84.4}, "energy_without_thermal_terms_by_ωB97M-V_kJ_per_mol": -173.1, "centre": "Zr6", "centre's_charge": 1.8, "centre's_neighbours": [{"atoms": "Zr6–O5", "group": "OH₂(Zr), which leaves", "length_ang": 3.064, "bond_order": 0.06, "charge": -0.71, "hydrogen_bonds_accepted": 0}, {"atoms": "Zr6–O7", "group": "OH", "length_ang": 2.043, "bond_order": 0.72, "charge": -0.84, "hydrogen_bonds_accepted": 1, "angle_from_the_leaving_atom": 96}, {"atoms": "Zr6–O8", "group": "OH", "length_ang": 1.974, "bond_order": 0.95, "charge": -0.82, "hydrogen_bonds_accepted": 0, "angle_from_the_leaving_atom": 160}, {"atoms": "Zr6–O9", "group": "OH", "length_ang": 2.032, "bond_order": 0.75, "charge": -0.85, "hydrogen_bonds_accepted": 1, "angle_from_the_leaving_atom": 68}, {"atoms": "Zr6–O14", "group": "O(P)", "length_ang": 2.047, "bond_order": 0.69, "charge": -0.95, "hydrogen_bonds_accepted": 0, "angle_from_the_leaving_atom": 74}, {"atoms": "Zr6–O16", "group": "OH₂", "length_ang": 2.305, "bond_order": 0.32, "charge": -0.71, "hydrogen_bonds_accepted": 0, "angle_from_the_leaving_atom": 67}]}, {"point": "the products' complex", "molecules": "ZrH₈PO₉⁻ + ZrH₉O₆⁺", "free_energy_at_25_C_kJ_per_mol": {"ωB97M-V": -114.6, "PBE0-D3(BJ)": -86.8, "r²SCAN-D4": -107.5, "LC-ωPBE-D3(BJ)": -113.1, "ωB97M-V in C-PCM": -143.6}, "energy_without_thermal_terms_by_ωB97M-V_kJ_per_mol": -197.5, "centre": "Zr6", "centre's_charge": 1.74, "centre's_neighbours": [{"atoms": "Zr6–O5", "group": "OH₂(Zr), which leaves", "length_ang": 3.823, "bond_order": 0, "charge": -0.74, "hydrogen_bonds_accepted": 0}, {"atoms": "Zr6–O7", "group": "OH", "length_ang": 2.052, "bond_order": 0.69, "charge": -0.84, "hydrogen_bonds_accepted": 1}, {"atoms": "Zr6–O8", "group": "OH", "length_ang": 2.039, "bond_order": 0.76, "charge": -0.83, "hydrogen_bonds_accepted": 1}, {"atoms": "Zr6–O9", "group": "OH₂", "length_ang": 2.341, "bond_order": 0.29, "charge": -0.74, "hydrogen_bonds_accepted": 0}, {"atoms": "Zr6–O12", "group": "O(P)", "length_ang": 2.081, "bond_order": 0.62, "charge": -0.94, "hydrogen_bonds_accepted": 1}, {"atoms": "Zr6–O15", "group": "OH₂", "length_ang": 2.287, "bond_order": 0.34, "charge": -0.68, "hydrogen_bonds_accepted": 0}, {"atoms": "Zr6–O18", "group": "OH", "length_ang": 1.997, "bond_order": 0.88, "charge": -0.84, "hydrogen_bonds_accepted": 0}], "imaginary_modes_counted_as_real_per_cm": ["49i"]}], "barrier": {"at_25_C_kJ_per_mol": {"ωB97M-V": 58.9, "PBE0-D3(BJ)": 57.8, "r²SCAN-D4": 55.3, "LC-ωPBE-D3(BJ)": 60.3, "ωB97M-V in C-PCM": 86.1}, "range_over_the_methods_kJ_per_mol": 30.8, "that_range_as_percent_of_ωB97M-V's_barrier": 52, "by_ωB97M-V_it_runs": "from intermediate 4, a side well that is reached more easily than that top, to saddle 3", "its_parts_by_ωB97M-V_kJ_per_mol": {"energy_in_a_vacuum": 153.5, "the_continuum": -100.7, "zero_point_energy": 2.9, "thermal_enthalpy": -3.1, "minus_T_times_entropy": 6.4}, "the_same_rise_by_the_structures'_B3LYP-D4_kJ_per_mol": 37.7}, "rates": [{"celsius": 25, "barrier_by_ωB97M-V_kJ_per_mol": 58.9, "log10_of_the_rate_per_second_with_1_mol_per_L_of_etchant": {"ωB97M-V": 2.5, "PBE0-D3(BJ)": 2.7, "r²SCAN-D4": 3.1, "LC-ωPBE-D3(BJ)": 2.2, "ωB97M-V in C-PCM": -2.3}}, {"celsius": 80, "barrier_by_ωB97M-V_kJ_per_mol": 59.9, "log10_of_the_rate_per_second_with_1_mol_per_L_of_etchant": {"ωB97M-V": 4.0, "PBE0-D3(BJ)": 4.2, "r²SCAN-D4": 4.5, "LC-ωPBE-D3(BJ)": 3.8, "ωB97M-V in C-PCM": 0.1}}, {"celsius": 160, "barrier_by_ωB97M-V_kJ_per_mol": 61.4, "log10_of_the_rate_per_second_with_1_mol_per_L_of_etchant": {"ωB97M-V": 5.6, "PBE0-D3(BJ)": 5.7, "r²SCAN-D4": 6.0, "LC-ωPBE-D3(BJ)": 5.4, "ωB97M-V in C-PCM": 2.4}}], "another_path": {"mechanism": "binding first: the metal takes a new group, beside its waters or in place of one, and the bond breaks afterwards", "points": ["the reactants' complex", "saddle 1", "intermediate 1", {"point": "saddle 4", "what": "Between the two ends of its descents, Zr6–O5 breaks.", "unstable_mode_per_cm": "60i", "that_mode_mostly_changes": ["O5–Zr6"], "free_energy_at_25_C_kJ_per_mol": {"ωB97M-V": -74.2, "PBE0-D3(BJ)": -57.4, "r²SCAN-D4": -74.6, "LC-ωPBE-D3(BJ)": -78.4, "ωB97M-V in C-PCM": -79.5}, "energy_without_thermal_terms_by_ωB97M-V_kJ_per_mol": -162.1, "centre": "Zr6", "centre's_charge": 1.81, "centre's_neighbours": [{"atoms": "Zr6–O5", "group": "OH(Zr), which leaves", "length_ang": 3.261, "bond_order": 0.04, "charge": -0.81, "hydrogen_bonds_accepted": 1}, {"atoms": "Zr6–O7", "group": "OH₂", "length_ang": 2.283, "bond_order": 0.33, "charge": -0.72, "hydrogen_bonds_accepted": 0, "angle_from_the_leaving_atom": 74}, {"atoms": "Zr6–O8", "group": "OH", "length_ang": 2.049, "bond_order": 0.7, "charge": -0.84, "hydrogen_bonds_accepted": 1, "angle_from_the_leaving_atom": 66}, {"atoms": "Zr6–O9", "group": "OH", "length_ang": 1.969, "bond_order": 0.95, "charge": -0.82, "hydrogen_bonds_accepted": 0, "angle_from_the_leaving_atom": 164}, {"atoms": "Zr6–O14", "group": "O(P)", "length_ang": 2.021, "bond_order": 0.72, "charge": -0.94, "hydrogen_bonds_accepted": 0, "angle_from_the_leaving_atom": 71}, {"atoms": "Zr6–O18", "group": "OH", "length_ang": 2.047, "bond_order": 0.71, "charge": -0.82, "hydrogen_bonds_accepted": 1, "angle_from_the_leaving_atom": 94}]}, "the products' complex"], "barrier_at_25_C_kJ_per_mol": {"ωB97M-V": 65.3, "PBE0-D3(BJ)": 58.1, "r²SCAN-D4": 56.3, "LC-ωPBE-D3(BJ)": 63.1, "ωB97M-V in C-PCM": 91.0}}, "other_minima": [{"point": "intermediate 3", "what": "an intermediate with the bond whole, and a new group other than water on the metal", "molecules": "Zr₂H₁₅PO₁₄ + H₂O", "free_energy_at_25_C_kJ_per_mol": {"ωB97M-V": -135.2, "PBE0-D3(BJ)": -109.5, "r²SCAN-D4": -128.9, "LC-ωPBE-D3(BJ)": -132.9, "ωB97M-V in C-PCM": -166.1}, "energy_without_thermal_terms_by_ωB97M-V_kJ_per_mol": -227.7, "centre": "Zr6", "centre's_charge": 1.71, "centre's_neighbours": [{"atoms": "Zr6–O5", "group": "O(Zr), which leaves", "length_ang": 2.003, "bond_order": 0.82, "charge": -0.8, "hydrogen_bonds_accepted": 0}, {"atoms": "Zr6–O1", "group": "OH₂", "length_ang": 2.298, "bond_order": 0.32, "charge": -0.73, "hydrogen_bonds_accepted": 0, "angle_from_the_leaving_atom": 168}, {"atoms": "Zr6–O7", "group": "OH", "length_ang": 2.002, "bond_order": 0.86, "charge": -0.86, "hydrogen_bonds_accepted": 0, "angle_from_the_leaving_atom": 101}, {"atoms": "Zr6–O8", "group": "OH₂", "length_ang": 2.359, "bond_order": 0.28, "charge": -0.72, "hydrogen_bonds_accepted": 0, "angle_from_the_leaving_atom": 85}, {"atoms": "Zr6–O9", "group": "OH", "length_ang": 2.05, "bond_order": 0.73, "charge": -0.84, "hydrogen_bonds_accepted": 1, "angle_from_the_leaving_atom": 92}, {"atoms": "Zr6–O14", "group": "O(P)", "length_ang": 2.092, "bond_order": 0.57, "charge": -0.97, "hydrogen_bonds_accepted": 0, "angle_from_the_leaving_atom": 93}]}, {"point": "intermediate 4", "what": "an intermediate with the bond whole, and a new group other than water on the metal", "molecules": "Zr₂H₁₃PO₁₃ + 2 H₂O", "free_energy_at_25_C_kJ_per_mol": {"ωB97M-V": -139.5, "PBE0-D3(BJ)": -115.5, "r²SCAN-D4": -130.9, "LC-ωPBE-D3(BJ)": -141.6, "ωB97M-V in C-PCM": -168.7}, "energy_without_thermal_terms_by_ωB97M-V_kJ_per_mol": -225.9, "centre": "Zr6", "centre's_charge": 1.76, "centre's_neighbours": [{"atoms": "Zr6–O5", "group": "OH(Zr), which leaves", "length_ang": 2.102, "bond_order": 0.58, "charge": -0.8, "hydrogen_bonds_accepted": 0}, {"atoms": "Zr6–O7", "group": "OH", "length_ang": 1.975, "bond_order": 0.94, "charge": -0.82, "hydrogen_bonds_accepted": 0, "angle_from_the_leaving_atom": 98}, {"atoms": "Zr6–O8", "group": "OH₂", "length_ang": 2.255, "bond_order": 0.37, "charge": -0.71, "hydrogen_bonds_accepted": 0, "angle_from_the_leaving_atom": 173}, {"atoms": "Zr6–O9", "group": "OH", "length_ang": 2.034, "bond_order": 0.75, "charge": -0.83, "hydrogen_bonds_accepted": 1, "angle_from_the_leaving_atom": 89}, {"atoms": "Zr6–O12", "group": "O(P)", "length_ang": 2.237, "bond_order": 0.42, "charge": -1.0, "hydrogen_bonds_accepted": 1, "angle_from_the_leaving_atom": 86}, {"atoms": "Zr6–O14", "group": "O(P)", "length_ang": 2.21, "bond_order": 0.42, "charge": -0.98, "hydrogen_bonds_accepted": 1, "angle_from_the_leaving_atom": 92}]}], "ways_into_side_wells": [{"from": "intermediate 1", "to": "intermediate 3", "point": "saddle 5", "what": "Between the two ends of its descents, H30 moves from O5 to O15 and H35 moves from O15 to O10.", "unstable_mode_per_cm": "362i", "that_mode_mostly_changes": ["O10–H35", "O15–H35"], "free_energy_at_25_C_kJ_per_mol": {"ωB97M-V": -78.2, "PBE0-D3(BJ)": -67.0, "r²SCAN-D4": -84.9, "LC-ωPBE-D3(BJ)": -82.1, "ωB97M-V in C-PCM": -89.2}, "energy_without_thermal_terms_by_ωB97M-V_kJ_per_mol": -165.6, "centre": "Zr6", "centre's_charge": 1.79, "centre's_neighbours": [{"atoms": "Zr6–O5", "group": "O(Zr), which leaves", "length_ang": 1.969, "bond_order": 0.9, "charge": -0.85, "hydrogen_bonds_accepted": 1}, {"atoms": "Zr6–O7", "group": "OH₂", "length_ang": 2.282, "bond_order": 0.34, "charge": -0.73, "hydrogen_bonds_accepted": 0, "angle_from_the_leaving_atom": 82}, {"atoms": "Zr6–O8", "group": "OH", "length_ang": 2.058, "bond_order": 0.69, "charge": -0.83, "hydrogen_bonds_accepted": 2, "angle_from_the_leaving_atom": 115}, {"atoms": "Zr6–O9", "group": "OH", "length_ang": 1.99, "bond_order": 0.9, "charge": -0.84, "hydrogen_bonds_accepted": 0, "angle_from_the_leaving_atom": 122}, {"atoms": "Zr6–O13", "group": "O(P)", "length_ang": 2.071, "bond_order": 0.63, "charge": -0.94, "hydrogen_bonds_accepted": 0, "angle_from_the_leaving_atom": 93}], "other_changing_bonds": [{"atoms": "O5–H30", "length_ang": 1.511, "bond_order": 0.18}, {"atoms": "O10–H35", "length_ang": 1.283, "bond_order": 0.35}, {"atoms": "O15–H30", "length_ang": 1.038, "bond_order": 0.63}, {"atoms": "O15–H35", "length_ang": 1.142, "bond_order": 0.48}]}, {"from": "intermediate 1", "to": "an intermediate with the bond whole, and a new group other than water on the metal", "point": "saddle 6", "what": "Between the two ends of its descents, H19 moves from O15 to O14 and H30 moves from O9 to O15.", "unstable_mode_per_cm": "236i", "that_mode_mostly_changes": ["O14–H19", "O9–H30", "O15–H19"], "free_energy_at_25_C_kJ_per_mol": {"ωB97M-V": -76.7, "PBE0-D3(BJ)": -53.2, "r²SCAN-D4": -74.9, "LC-ωPBE-D3(BJ)": -78.1, "ωB97M-V in C-PCM": -96.9}, "energy_without_thermal_terms_by_ωB97M-V_kJ_per_mol": -160.6, "centre": "Zr6", "centre's_charge": 1.79, "centre's_neighbours": [{"atoms": "Zr6–O5", "group": "OH(Zr), which leaves", "length_ang": 2.134, "bond_order": 0.53, "charge": -0.81, "hydrogen_bonds_accepted": 0}, {"atoms": "Zr6–O7", "group": "OH", "length_ang": 2.025, "bond_order": 0.78, "charge": -0.82, "hydrogen_bonds_accepted": 1, "angle_from_the_leaving_atom": 86}, {"atoms": "Zr6–O8", "group": "OH", "length_ang": 2.02, "bond_order": 0.79, "charge": -0.82, "hydrogen_bonds_accepted": 1, "angle_from_the_leaving_atom": 100}, {"atoms": "Zr6–O9", "group": "OH", "length_ang": 2.068, "bond_order": 0.7, "charge": -0.82, "hydrogen_bonds_accepted": 1, "angle_from_the_leaving_atom": 159}, {"atoms": "Zr6–O14", "group": "O(P)", "length_ang": 2.28, "bond_order": 0.36, "charge": -0.95, "hydrogen_bonds_accepted": 1, "angle_from_the_leaving_atom": 81}, {"atoms": "Zr6–O18", "group": "OH₂", "length_ang": 2.351, "bond_order": 0.3, "charge": -0.72, "hydrogen_bonds_accepted": 0, "angle_from_the_leaving_atom": 77}], "other_changing_bonds": [{"atoms": "O9–H30", "length_ang": 1.55, "bond_order": 0.18}, {"atoms": "O14–H19", "length_ang": 1.357, "bond_order": 0.29}, {"atoms": "O15–H19", "length_ang": 1.104, "bond_order": 0.53}, {"atoms": "O15–H30", "length_ang": 1.035, "bond_order": 0.64}]}, {"from": "an intermediate with the bond whole, and a new group other than water on the metal", "to": "an intermediate with the bond whole, and a new group other than water on the metal", "point": "saddle 7", "what": "Between the two ends of its descents, H35 moves from O5 to O10.", "unstable_mode_per_cm": "925i", "that_mode_mostly_changes": ["O5–H35", "O10–H35"], "free_energy_at_25_C_kJ_per_mol": {"ωB97M-V": -80.0, "PBE0-D3(BJ)": -56.4, "r²SCAN-D4": -79.2, "LC-ωPBE-D3(BJ)": -82.2, "ωB97M-V in C-PCM": -108.0}, "energy_without_thermal_terms_by_ωB97M-V_kJ_per_mol": -150.8, "centre": "Zr6", "centre's_charge": 1.74, "centre's_neighbours": [{"atoms": "Zr6–O5", "group": "OH(Zr), which leaves", "length_ang": 2.07, "bond_order": 0.62, "charge": -0.84, "hydrogen_bonds_accepted": 0}, {"atoms": "Zr6–O7", "group": "OH", "length_ang": 2.028, "bond_order": 0.77, "charge": -0.81, "hydrogen_bonds_accepted": 1, "angle_from_the_leaving_atom": 93}, {"atoms": "Zr6–O8", "group": "OH", "length_ang": 2.051, "bond_order": 0.71, "charge": -0.84, "hydrogen_bonds_accepted": 1, "angle_from_the_leaving_atom": 95}, {"atoms": "Zr6–O9", "group": "OH", "length_ang": 1.997, "bond_order": 0.89, "charge": -0.84, "hydrogen_bonds_accepted": 0, "angle_from_the_leaving_atom": 153}, {"atoms": "Zr6–O14", "group": "OH(P)", "length_ang": 2.407, "bond_order": 0.25, "charge": -0.82, "hydrogen_bonds_accepted": 0, "angle_from_the_leaving_atom": 77}, {"atoms": "Zr6–O18", "group": "OH₂", "length_ang": 2.299, "bond_order": 0.33, "charge": -0.72, "hydrogen_bonds_accepted": 0, "angle_from_the_leaving_atom": 76}], "other_changing_bonds": [{"atoms": "O5–H35", "length_ang": 1.206, "bond_order": 0.4}, {"atoms": "O10–H35", "length_ang": 1.216, "bond_order": 0.41}], "other_imaginary_modes_counted_as_real_per_cm": ["19i"]}, {"from": "an intermediate with the bond whole, and a new group other than water on the metal", "to": "intermediate 3", "point": "saddle 8", "what": "Between the two ends of its descents, H19 moves from O14 to O15 and H29 moves from O15 to O16.", "unstable_mode_per_cm": "650i", "that_mode_mostly_changes": ["O14–H19", "O15–H19"], "free_energy_at_25_C_kJ_per_mol": {"ωB97M-V": -97.2, "PBE0-D3(BJ)": -75.9, "r²SCAN-D4": -100.3, "LC-ωPBE-D3(BJ)": -98.2, "ωB97M-V in C-PCM": -123.4}, "energy_without_thermal_terms_by_ωB97M-V_kJ_per_mol": -173.2, "centre": "Zr6", "centre's_charge": 1.71, "centre's_neighbours": [{"atoms": "Zr6–O5", "group": "O(Zr), which leaves", "length_ang": 1.984, "bond_order": 0.89, "charge": -0.8, "hydrogen_bonds_accepted": 0}, {"atoms": "Zr6–O7", "group": "OH₂", "length_ang": 2.354, "bond_order": 0.29, "charge": -0.73, "hydrogen_bonds_accepted": 0, "angle_from_the_leaving_atom": 158}, {"atoms": "Zr6–O8", "group": "OH", "length_ang": 1.994, "bond_order": 0.89, "charge": -0.85, "hydrogen_bonds_accepted": 0, "angle_from_the_leaving_atom": 102}, {"atoms": "Zr6–O9", "group": "OH", "length_ang": 1.988, "bond_order": 0.91, "charge": -0.84, "hydrogen_bonds_accepted": 0, "angle_from_the_leaving_atom": 104}, {"atoms": "Zr6–O14", "group": "O(P)", "length_ang": 2.282, "bond_order": 0.35, "charge": -0.91, "hydrogen_bonds_accepted": 1, "angle_from_the_leaving_atom": 90}, {"atoms": "Zr6–O18", "group": "OH₂", "length_ang": 2.365, "bond_order": 0.29, "charge": -0.75, "hydrogen_bonds_accepted": 0, "angle_from_the_leaving_atom": 84}], "other_changing_bonds": [{"atoms": "O14–H19", "length_ang": 1.234, "bond_order": 0.39}, {"atoms": "O15–H19", "length_ang": 1.183, "bond_order": 0.44}, {"atoms": "O15–H29", "length_ang": 1.04, "bond_order": 0.63}, {"atoms": "O16–H29", "length_ang": 1.486, "bond_order": 0.21}]}, {"from": "the reactants' complex", "to": "an intermediate with the bond whole, and a new group other than water on the metal", "point": "saddle 9", "what": "Between the two ends of its descents, Zr6–O14 forms.", "unstable_mode_per_cm": "57i", "that_mode_mostly_changes": ["Zr6–O14"], "free_energy_at_25_C_kJ_per_mol": {"ωB97M-V": -67.0, "PBE0-D3(BJ)": -47.1, "r²SCAN-D4": -63.2, "LC-ωPBE-D3(BJ)": -67.8, "ωB97M-V in C-PCM": -90.0}, "energy_without_thermal_terms_by_ωB97M-V_kJ_per_mol": -150.1, "centre": "Zr6", "centre's_charge": 1.76, "centre's_neighbours": [{"atoms": "Zr6–O5", "group": "O(Zr), which leaves", "length_ang": 1.991, "bond_order": 0.82, "charge": -0.84, "hydrogen_bonds_accepted": 1}, {"atoms": "Zr6–O7", "group": "OH", "length_ang": 2.028, "bond_order": 0.77, "charge": -0.83, "hydrogen_bonds_accepted": 1, "angle_from_the_leaving_atom": 101}, {"atoms": "Zr6–O8", "group": "OH₂", "length_ang": 2.329, "bond_order": 0.3, "charge": -0.73, "hydrogen_bonds_accepted": 0, "angle_from_the_leaving_atom": 84}, {"atoms": "Zr6–O9", "group": "OH", "length_ang": 2.007, "bond_order": 0.85, "charge": -0.86, "hydrogen_bonds_accepted": 0, "angle_from_the_leaving_atom": 137}, {"atoms": "Zr6–O14", "group": "OH(P)", "length_ang": 3.256, "bond_order": 0.04, "charge": -0.86, "hydrogen_bonds_accepted": 0, "angle_from_the_leaving_atom": 70}, {"atoms": "Zr6–O18", "group": "OH", "length_ang": 2.038, "bond_order": 0.75, "charge": -0.84, "hydrogen_bonds_accepted": 1, "angle_from_the_leaving_atom": 92}]}], "net_reaction": {"about": "That bond's reaction with the neutral reagent, between separate molecules in the continuum with no explicit water, each at 1 mol/L but for water, which is pure. Against eight measured equilibria, ωB97M-V's net reactions are 28 kJ/mol (109%) too favourable for the four in which HF replaces a borate's OH, and 6 (47%) off on average for the rest.", "smiles": "O=P(O)(O)O + [OH][Zr]([OH])([OH])[O][Zr]([OH])([OH])[OH] >> O=P(O)(O)[O][Zr]([OH])([OH])[OH] + [OH][Zr]([OH])([OH])[OH]", "free_energy_at_25_C_kJ_per_mol": {"ωB97M-V": -19.7, "PBE0-D3(BJ)": -18.8, "r²SCAN-D4": -15.9, "LC-ωPBE-D3(BJ)": -23.1, "CCSD(T)": -13.1, "ωB97M-V in C-PCM": -10.2}, "energy_without_thermal_terms_by_ωB97M-V_kJ_per_mol": -13.8}, "other_saddles_or_held_points": {"about": "These are the structures' own B3LYP-D4 energies, with no thermal terms, above the reactants' complex. None is on the paths above.", "list": [{"between": ["intermediate 4", "intermediate 1"], "is_a_saddle": true, "energy_kJ_per_mol": -3.7, "changing_bonds_ang": ["Zr–O 3.06"]}, {"between": ["the products' complex", "an intermediate with the bond whole, and a new group other than water on the metal"], "is_a_saddle": false, "energy_kJ_per_mol": 33.1, "changing_bonds_ang": ["O–Zr 3.79"]}, {"between": ["intermediate 4", "an intermediate with the bond whole, and a new group other than water on the metal"], "is_a_saddle": true, "energy_kJ_per_mol": 36.0, "changing_bonds_ang": ["O–H 1.26", "O–H 1.65", "O–H 1.17"]}, {"between": ["the reactants' complex", "an intermediate with the bond whole, and a new group other than water on the metal"], "is_a_saddle": true, "energy_kJ_per_mol": 43.4, "changing_bonds_ang": ["Zr–O 3.36"]}]}, "starts_in_the_search": 9031, "series": ["M(OH)₃–OM(OH)₃, in which what changes is the element M", "Zr(OH)₃–OZr(OH)₃ with each etchant"], "structures_ang": {"the separate cluster": ["O -2.193 0.197 0.410", "Zr -0.830 1.626 0.613", "O -0.705 2.315 2.484", "O -1.152 3.175 -0.607", "O 0.803 0.642 0.095", "Zr 1.154 -1.198 -0.498", "O -0.678 -2.026 -0.481", "O 2.355 -2.143 0.782", "O 2.017 -1.304 -2.283", "H -1.859 -0.671 0.086", "H -0.730 1.782 3.292", "H -1.416 3.128 -1.537", "H -1.011 -2.685 -1.108", "H 2.250 -2.194 1.743", "H 1.997 -0.644 -2.992"], "the reactants' complex": ["O 1.349 0.545 2.271", "Zr -0.551 0.997 1.633", "O -1.038 2.454 2.878", "O -1.481 -0.606 2.477", "O -0.215 0.029 -0.229", "Zr -1.260 -1.428 -1.439", "O -0.721 -0.435 -3.090", "O -1.870 -3.134 -2.251", "O -3.040 -0.491 -1.034", "O 2.988 -1.014 -1.157", "P 3.080 0.454 -0.849", "O 1.905 1.298 -1.301", "O 4.435 0.961 -1.545", "O 3.370 0.718 0.687", "O -1.538 -2.438 0.613", "O -2.479 1.527 0.515", "O 0.395 2.709 0.361", "O 0.794 -2.424 -1.259", "H 4.596 1.916 -1.459", "H -3.240 1.841 1.026", "H -2.309 -0.557 2.977", "H -0.105 0.307 -3.165", "H -1.899 -4.093 -2.151", "H -1.308 3.381 2.913", "H 0.822 3.420 0.862", "H -3.835 -0.980 -0.777", "H 1.073 2.353 -0.280", "H 1.640 0.777 3.165", "H -1.530 -1.798 1.392", "H -0.918 -3.151 0.832", "H -2.801 0.780 -0.088", "H 0.979 -3.148 -1.877", "H 1.630 -1.858 -1.214", "H 2.558 0.643 1.308", "H 0.522 0.440 -0.747"], "saddle 1": ["O 1.283 -0.703 3.555", "Zr -0.217 0.121 2.528", "O -0.961 1.355 3.917", "O -1.579 -1.408 2.714", "O 0.277 -0.746 0.600", "Zr -0.658 -1.413 -1.266", "O -2.244 -2.030 -2.326", "O 0.643 -2.924 -1.429", "O -1.156 0.656 -1.343", "O 2.864 1.459 -0.061", "P 2.252 1.258 -1.420", "O 1.959 -0.169 -1.822", "O 3.286 1.936 -2.447", "O 0.935 2.128 -1.588", "O 0.112 -0.959 -3.408", "O -1.611 1.293 1.137", "O 1.228 1.775 1.915", "O -1.913 -2.275 0.343", "H 0.077 1.575 -1.508", "H -1.493 1.128 0.148", "H -2.381 -1.340 3.251", "H -3.158 -2.181 -2.052", "H 1.590 -2.920 -1.622", "H -1.587 2.091 3.878", "H 1.697 2.239 2.624", "H -1.821 0.911 -1.999", "H 1.884 1.651 1.153", "H 2.203 -0.435 3.678", "H -0.393 -0.274 -3.875", "H 0.968 -0.535 -3.121", "H -1.703 2.249 1.266", "H -2.805 -2.614 0.182", "H -1.842 -1.984 1.322", "H 3.029 1.846 -3.381", "H 1.237 -0.763 0.457"], "intermediate 1": ["O 1.589 -1.788 2.095", "Zr 0.170 -2.291 0.711", "O 0.824 -4.110 0.173", "O -1.334 -2.859 1.885", "O -0.295 -0.156 0.747", "Zr 0.959 1.592 0.456", "O 2.632 0.711 -0.279", "O 1.654 3.405 0.847", "O -0.953 2.495 1.455", "O -0.357 1.707 -3.900", "P -0.779 1.027 -2.496", "O -2.236 1.298 -2.219", "O -0.398 -0.432 -2.662", "O 0.122 1.730 -1.423", "O -2.823 0.974 0.356", "O 1.615 0.794 2.485", "O -1.392 -2.210 -0.994", "O 1.459 -1.559 -1.070", "H -1.599 -3.046 -1.439", "H 1.459 -4.358 -0.511", "H -2.287 -2.956 1.763", "H 3.489 0.645 0.167", "H 1.399 4.176 1.372", "H -1.795 2.072 1.130", "H -0.594 2.647 -3.962", "H 1.683 -0.218 2.446", "H -1.147 -1.549 -1.708", "H 2.367 -2.324 2.302", "H -1.069 3.455 1.391", "H -1.258 0.013 0.670", "H 2.451 1.125 2.848", "H -2.720 1.099 -0.631", "H 0.878 -1.136 -1.759", "H 2.048 -0.809 -0.782", "H -3.763 0.835 0.535"], "saddle 2": ["O 0.404 -0.905 3.057", "Zr -0.686 0.331 1.835", "O -1.740 1.288 3.198", "O -2.026 -1.076 1.205", "O 0.556 -0.488 0.060", "Zr -0.029 -0.884 -2.149", "O -0.715 -1.099 -3.967", "O 1.319 -2.342 -2.133", "O -1.743 0.540 -1.707", "O 2.998 2.556 -2.260", "P 1.897 1.861 -1.543", "O 1.152 0.795 -2.407", "O 0.802 2.932 -1.105", "O 2.337 1.110 -0.245", "O 1.449 -2.697 1.322", "O -1.066 1.854 0.378", "O 1.214 1.703 2.152", "O -1.504 -2.176 -1.062", "H 1.507 0.243 -0.048", "H -1.681 2.549 0.658", "H -2.926 -1.155 1.550", "H -1.304 -0.888 -4.700", "H 1.809 -2.720 -1.389", "H -2.332 2.044 3.299", "H 1.776 1.666 1.336", "H -1.568 1.128 -0.892", "H 0.988 2.639 2.267", "H 1.133 -0.592 3.612", "H 1.080 -2.199 2.098", "H 0.861 -3.458 1.202", "H -1.955 1.134 -2.443", "H -1.774 -1.795 -0.151", "H -1.222 -3.092 -0.910", "H 0.071 2.545 -0.515", "H 0.919 -1.353 0.397"], "intermediate 2": ["O 0.425 -0.858 3.095", "Zr -0.690 0.363 1.881", "O -1.755 1.293 3.248", "O -1.973 -1.084 1.226", "O 0.603 -0.539 0.086", "Zr -0.006 -0.895 -2.186", "O -0.700 -1.081 -4.019", "O 1.307 -2.375 -2.178", "O -1.713 0.519 -1.721", "O 2.934 2.603 -2.344", "P 1.911 1.880 -1.532", "O 1.192 0.752 -2.362", "O 0.758 2.923 -1.146", "O 2.406 1.230 -0.230", "O 1.358 -2.703 1.357", "O -1.097 1.825 0.386", "O 1.215 1.715 2.092", "O -1.453 -2.170 -1.048", "H 1.430 0.064 0.011", "H -1.732 2.513 0.636", "H -2.879 -1.174 1.555", "H -1.291 -0.588 -4.603", "H 1.791 -2.829 -1.474", "H -2.386 2.024 3.274", "H 1.758 1.663 1.252", "H -1.553 1.088 -0.888", "H 0.997 2.654 2.203", "H 1.186 -0.548 3.606", "H 1.026 -2.198 2.147", "H 0.743 -3.443 1.245", "H -1.907 1.135 -2.445", "H -1.721 -1.787 -0.138", "H -1.162 -3.082 -0.891", "H 0.053 2.533 -0.538", "H 0.928 -1.425 0.443"], "saddle 3": ["O 1.682 -1.641 0.851", "Zr -0.163 -2.305 -0.313", "O 0.568 -3.988 -0.965", "O -0.997 -3.063 1.348", "O -0.795 -0.292 0.464", "Zr 1.241 1.948 -0.007", "O 2.561 0.817 -1.081", "O 2.216 3.651 0.210", "O 1.627 0.902 1.692", "O -1.443 0.293 -2.833", "P -1.521 1.689 -2.042", "O -2.025 2.732 -2.987", "O -2.322 1.461 -0.758", "O -0.037 1.996 -1.605", "O -0.698 0.107 3.141", "O -0.694 2.678 1.013", "O -1.756 -1.983 -1.558", "O 0.998 -1.109 -1.878", "H 1.944 -2.217 1.586", "H 1.020 -4.760 -1.320", "H -1.451 -2.545 2.027", "H 3.410 0.538 -0.707", "H 2.213 4.386 -0.421", "H 0.926 0.777 2.361", "H -1.652 -0.545 -2.306", "H -1.474 2.328 0.498", "H -1.991 -2.654 -2.217", "H 1.720 -0.695 1.195", "H -0.651 -0.691 3.691", "H -0.844 -0.159 1.442", "H -0.841 2.450 1.944", "H -1.371 0.667 3.559", "H 1.692 -0.439 -1.586", "H 0.409 -0.612 -2.476", "H -1.500 0.277 0.038"], "the products' complex": ["O 3.146 0.262 1.348", "Zr 2.164 1.969 0.984", "O 2.316 2.983 2.697", "O 0.422 3.341 0.438", "O 1.411 1.075 -0.952", "Zr -0.743 -1.951 -0.045", "O 0.979 -1.504 -1.067", "O 0.185 -1.798 1.764", "O -1.736 -2.014 -2.164", "O -1.069 2.105 -1.313", "P -2.122 1.055 -1.018", "O -1.546 -0.031 -0.049", "O -3.238 1.842 -0.160", "O -2.758 0.394 -2.216", "O -0.035 -4.048 -0.621", "O 3.563 2.976 -0.026", "O 0.352 0.854 1.870", "O -2.333 -3.006 0.545", "H 0.531 1.420 -1.250", "H 3.881 2.889 -0.935", "H -0.048 3.763 1.174", "H 1.389 -1.939 -1.827", "H -0.196 -2.181 2.568", "H 1.745 3.107 3.465", "H 0.449 -0.131 1.994", "H -1.109 -2.119 -2.897", "H -0.438 0.894 1.295", "H 2.760 -0.604 1.542", "H -0.667 -4.778 -0.717", "H 0.658 -4.180 -1.289", "H -2.191 -1.128 -2.318", "H -2.754 -3.842 0.308", "H -0.272 2.951 -0.178", "H -4.019 1.304 0.051", "H 1.319 0.071 -0.998"], "saddle 4": ["O -0.922 2.368 -1.806", "Zr -0.221 0.382 -2.473", "O 1.122 1.278 -3.664", "O -2.143 -0.041 -1.365", "O 1.132 0.317 -0.919", "Zr -0.201 -1.502 1.436", "O 1.826 -0.836 2.249", "O 0.910 -2.560 0.079", "O -0.481 -2.595 3.051", "O -0.349 2.537 2.998", "P -0.441 1.960 1.608", "O 1.019 2.048 0.964", "O -1.437 2.628 0.674", "O -0.766 0.422 1.686", "O 1.435 0.887 4.219", "O -1.277 -0.212 -4.090", "O 0.269 -1.796 -2.332", "O -1.905 -1.905 0.374", "H 1.789 -0.364 -0.720", "H -1.159 2.485 -0.803", "H -2.972 -0.090 -1.864", "H 2.441 -0.450 1.604", "H 1.864 -2.689 0.194", "H 0.938 1.507 -4.586", "H 0.533 -2.167 -1.426", "H -0.999 -2.358 3.835", "H -0.316 -2.436 -2.766", "H -0.368 3.123 -2.058", "H 2.218 1.400 4.471", "H 1.126 1.399 0.188", "H -0.958 -0.522 -4.948", "H -2.129 -0.814 -0.700", "H -2.115 -2.790 0.041", "H 0.792 1.553 3.848", "H 1.745 -0.167 2.999"], "intermediate 3": ["O 1.042 2.876 -1.865", "Zr -1.510 -1.333 1.322", "O -3.422 -1.922 1.267", "O -0.565 -2.834 0.299", "O -1.528 -0.101 -0.183", "Zr -0.456 1.447 -0.867", "O -1.825 2.416 -1.961", "O -0.158 0.137 -2.806", "O -0.596 2.442 0.920", "O 2.530 -1.389 0.722", "P 2.198 -0.794 -0.635", "O 1.203 -1.821 -1.404", "O 3.364 -0.563 -1.563", "O 1.366 0.507 -0.448", "O 0.533 -1.182 2.310", "O -1.712 0.633 2.497", "O -1.738 -2.197 3.498", "O 3.332 1.856 -2.690", "H 0.721 3.511 -2.523", "H -3.896 -2.529 1.853", "H -0.169 -3.603 0.734", "H -1.881 2.781 -2.853", "H 0.245 -0.721 -2.533", "H -0.911 3.353 1.003", "H -2.602 -2.212 3.939", "H -1.297 1.407 1.999", "H -1.077 -2.013 4.185", "H 1.918 2.510 -2.203", "H -0.962 -0.082 -3.302", "H 1.354 -1.270 1.702", "H -1.417 0.689 3.419", "H 0.693 -0.427 2.897", "H 3.337 1.726 -3.650", "H 3.364 0.935 -2.299", "H 0.524 -2.234 -0.781"], "intermediate 4": ["O 0.830 -0.133 2.322", "Zr -1.136 -1.349 2.090", "O -2.764 -2.464 1.812", "O 0.252 -2.647 1.286", "O -1.389 -0.455 0.110", "Zr -0.487 1.170 -0.872", "O -1.832 1.396 -2.302", "O 0.711 2.836 -1.807", "O -1.029 2.350 0.693", "O 1.982 -1.853 -0.449", "P 1.895 -0.447 -1.155", "O 0.627 -0.364 -2.059", "O 3.191 -0.196 -1.861", "O 1.511 0.642 -0.092", "O -1.321 -2.309 -1.909", "O -2.013 0.711 2.512", "O -1.051 -1.579 4.061", "O 3.229 2.450 -2.440", "H 0.788 0.631 2.916", "H -3.204 -2.685 0.979", "H -0.069 -3.509 0.983", "H -1.857 1.268 -3.260", "H 1.681 2.725 -2.070", "H -0.487 3.047 1.091", "H 1.252 -2.123 0.223", "H -1.678 1.426 1.885", "H -0.888 -1.089 4.876", "H 1.194 0.201 1.454", "H 0.283 3.360 -2.502", "H -1.526 -1.200 -0.531", "H -1.908 1.051 3.415", "H -0.967 -3.156 -1.598", "H 3.393 2.586 -3.386", "H 3.312 1.470 -2.295", "H -0.528 -1.764 -2.120"], "saddle 5": ["O 2.540 1.721 -0.834", "Zr 1.039 1.947 0.553", "O 2.068 2.385 2.220", "O 0.469 3.815 0.077", "O 1.078 -0.116 0.880", "Zr 0.910 -1.627 -0.370", "O 2.913 -0.825 -1.116", "O 0.263 -1.113 -2.255", "O 1.761 -3.387 -0.001", "O -2.100 -0.576 1.967", "P -2.361 -1.384 0.673", "O -2.692 -0.240 -0.406", "O -1.033 -2.048 0.209", "O -3.477 -2.372 0.772", "O 0.030 -0.824 3.074", "O -0.494 1.370 -1.199", "O -0.989 1.859 1.660", "O -2.355 -1.094 -2.859", "H 2.877 0.190 -1.111", "H 2.122 3.238 2.672", "H -0.243 4.265 -0.395", "H 3.234 -1.101 -1.988", "H -1.371 -1.179 -2.727", "H 2.347 -3.622 0.734", "H -1.641 2.540 1.436", "H -1.319 0.986 -0.830", "H -1.484 0.999 1.737", "H 2.740 2.352 -1.540", "H 0.868 -1.147 -3.010", "H 0.588 -0.541 2.246", "H -0.164 0.654 -1.789", "H 0.260 -1.747 3.277", "H -2.675 -1.995 -3.019", "H -2.694 -0.590 -1.353", "H -1.015 -0.793 2.615"], "saddle 6": ["O -3.886 -0.264 0.781", "Zr -2.121 -0.864 1.508", "O -1.966 -2.673 0.103", "O -2.833 -2.040 2.939", "O -1.001 -0.081 -0.175", "Zr 0.846 -0.533 -1.147", "O -0.028 -2.282 -1.671", "O 1.888 -1.247 0.429", "O 2.416 -0.344 -2.479", "O -0.881 2.572 -0.727", "P 0.437 2.774 0.019", "O 1.162 4.065 -0.196", "O 0.164 2.631 1.590", "O 1.371 1.544 -0.367", "O 3.499 1.747 -1.528", "O -1.548 0.836 2.488", "O -0.066 -1.781 2.153", "O -0.242 0.849 -2.708", "H 2.590 1.800 -0.906", "H -1.917 -3.553 0.509", "H -2.580 -2.803 3.475", "H 0.379 -3.044 -2.109", "H 2.592 -0.754 0.877", "H -1.248 -2.634 -0.599", "H 0.200 -1.576 3.062", "H 2.294 -0.264 -3.438", "H 0.730 -1.597 1.576", "H -4.055 0.448 0.148", "H 4.266 1.571 -0.955", "H 3.268 0.871 -2.029", "H -1.745 0.997 3.422", "H 0.323 1.192 -3.417", "H -0.571 1.643 -2.203", "H -0.494 1.922 1.883", "H -1.243 0.871 -0.307"], "saddle 7": ["O -3.014 0.154 0.310", "Zr -1.437 -0.614 1.299", "O -1.332 -2.478 0.093", "O -2.335 -1.504 2.816", "O -0.170 0.166 -0.119", "Zr 1.533 -0.485 -1.097", "O 0.785 -2.349 -1.380", "O 2.545 -0.994 0.612", "O 3.018 -0.264 -2.415", "O -0.244 2.561 -0.363", "P 1.122 2.915 0.277", "O 1.645 4.269 -0.075", "O 1.139 2.540 1.750", "O 2.081 1.784 -0.512", "O -2.380 0.581 -2.351", "O -0.873 1.148 2.495", "O 0.509 -1.506 2.200", "O 0.261 0.428 -2.780", "H 3.034 1.959 -0.435", "H -1.423 -3.330 0.547", "H -2.422 -2.035 3.616", "H 1.007 -3.008 -2.053", "H 3.239 -0.444 1.005", "H -0.524 -2.543 -0.525", "H 0.684 -1.354 3.141", "H 3.268 0.386 -3.085", "H 1.359 -1.307 1.699", "H -3.948 0.065 0.550", "H -2.635 0.418 -1.407", "H -2.899 -0.053 -2.866", "H -0.918 1.115 3.463", "H -0.731 0.465 -2.653", "H 0.440 0.251 -3.715", "H -0.050 1.710 2.225", "H -0.333 1.352 -0.268"], "saddle 8": ["O 3.079 1.089 2.259", "Zr 0.915 0.259 1.803", "O 1.834 -0.089 -0.060", "O 0.800 0.165 3.811", "O -0.808 -0.503 1.215", "Zr -1.911 -1.113 -0.317", "O -2.439 -1.615 -2.555", "O -3.668 -0.257 0.083", "O -2.356 -2.995 0.145", "O -0.286 -0.326 -3.497", "P -0.366 1.007 -2.766", "O 1.054 1.376 -2.126", "O -0.822 2.194 -3.550", "O -1.311 0.745 -1.497", "O -1.596 2.638 -0.023", "O 0.351 2.220 1.522", "O 1.877 -1.837 2.147", "O 0.160 -1.815 -1.216", "H -1.478 1.733 -0.777", "H 3.807 0.961 1.630", "H 1.397 -0.202 4.476", "H -2.495 -2.558 -2.779", "H -3.947 0.667 0.141", "H 2.775 -0.300 -0.142", "H 2.190 -2.103 3.026", "H -2.039 -3.877 -0.090", "H 2.499 -2.210 1.503", "H 3.461 0.980 3.145", "H -0.790 2.548 0.628", "H 1.353 0.803 -1.352", "H 0.886 2.980 1.790", "H 0.882 -1.285 -0.771", "H 0.198 -1.525 -2.157", "H -1.480 3.468 -0.513", "H -1.728 -1.224 -3.137"], "saddle 9": ["O -2.737 0.087 0.298", "Zr -0.973 -0.725 1.524", "O -1.244 -2.593 0.269", "O -2.409 -1.330 2.765", "O -0.008 0.061 -0.063", "Zr 1.244 -0.620 -1.454", "O 0.588 -2.530 -1.642", "O 2.466 -1.389 0.374", "O 3.066 -0.154 -2.155", "O -0.199 2.634 -0.445", "P 1.113 3.167 0.291", "O 1.317 4.596 -0.084", "O 1.058 2.806 1.759", "O 2.304 2.234 -0.299", "O -2.416 0.582 -2.286", "O -0.754 1.211 2.533", "O 0.700 -1.533 2.336", "O 0.168 0.227 -2.962", "H 2.529 2.433 -1.223", "H -1.339 -3.446 0.721", "H -3.346 -1.431 2.968", "H 1.170 -3.295 -1.758", "H 3.261 -0.892 0.622", "H -0.563 -2.710 -0.463", "H 0.785 -2.173 3.056", "H 3.745 0.432 -1.792", "H 1.903 -1.478 1.201", "H -3.643 -0.222 0.449", "H -2.630 0.257 -0.686", "H -2.939 -0.019 -2.838", "H -0.956 1.342 3.472", "H -1.472 0.453 -2.581", "H 0.492 0.511 -3.828", "H -0.014 1.873 2.250", "H -0.270 1.634 -0.332"]}, "run_times": ["search by a learned potential (OrbMol-v2) plus a model of solvation (35 atoms): 1,221 s on 32 vCPUs (AMD EPYC).", "convergence of saddles, with the descents to their ends, by B3LYP-D4 in C-PCM water, in PySCF, 24 runs (35 atoms): 674 to 6,598 s each on 16 vCPUs (AMD EPYC, Intel Xeon).", "relaxation of the lowest candidates by B3LYP-D4 in C-PCM water, in PySCF, 11 runs (35 atoms): 109 to 2,495 s each on 16 vCPUs (AMD EPYC, Intel Xeon).", "search by a learned potential (OrbMol-v2) plus a model of solvation, 6 runs (14 to 35 atoms): 165 to 4,302 s each on 16 vCPUs (AMD EPYC, Intel Xeon).", "vibrations by B3LYP-D4 in C-PCM water, in PySCF, 38 runs (35 atoms): 899 to 2,456 s each on 32 vCPUs (AMD EPYC, Intel Xeon).", "def2-TZVPD single points in PySCF, in four functionals in SMD water, and in ωB97M-V also in C-PCM and a vacuum, 25 runs (35 atoms): 876 to 1,838 s each on 16 vCPUs (AMD EPYC, Intel Xeon).", "relaxation of the lowest candidates by B3LYP-D4 in C-PCM water, in PySCF, 4 runs (14 to 20 atoms): 146 to 240 s each on 8 vCPUs (AMD EPYC).", "vibrations by B3LYP-D4 in C-PCM water, in PySCF, 4 runs (14 to 20 atoms): 203 to 352 s each on 16 vCPUs (AMD EPYC, Intel Xeon).", "def2-TZVPD single points in PySCF, in four functionals in SMD water, and in ωB97M-V also in C-PCM and a vacuum, 6 runs (8 to 20 atoms): 120 to 511 s each on 4 vCPUs (AMD EPYC, Intel Xeon).", "search by a learned potential (OrbMol-v2) plus a model of solvation, 2 runs (8 to 9 atoms): 161 to 228 s each on 4 vCPUs (AMD EPYC).", "relaxation of the lowest candidates by B3LYP-D4 in C-PCM water, in PySCF, 2 runs (8 to 9 atoms): 66 to 136 s each on 4 vCPUs (AMD EPYC).", "vibrations by B3LYP-D4 in C-PCM water, in PySCF, 2 runs (8 to 9 atoms): 79 to 128 s each on 4 vCPUs (AMD EPYC)."]}